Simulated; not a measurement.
{"formula": "YAlTeO6", "space_group": "P-31c", "property": "point defect", "of": {"defect": "Al on Te's site"}, "method": {"name": "r²SCAN supercell at one k-point, searched from several starting structures in PBEsol, corrected for its size, and set against HSE06's band edges", "program": "VASP 6.6.1, with our DFT code for the band edges and the permittivity, and pydefect 0.10.1 for the correction", "known_error": "This sort of defect wasn't checked systematically, but donors' levels deeper than 0.1 eV were 0.4 eV from measured ones on average, and anion vacancies' 0.6 eV, and localised holes were up to 0.8 eV too deep; formation energies were 0.5 eV off for Schottky and Frenkel pairs, nearly all in halides, and a like calculation of neutral oxygen vacancies was 0.8 eV off."}, "notes": ["Charges from +3 to −3 were calculated, in a supercell of 72 atoms whose images lie 9.8 Å apart. There, at one mean-value k-point, away from Γ, VASP relaxed 24 defect structures with PBEsol, and then, with r²SCAN, the best at each charge that the defect held. A relaxation stops, often at its first step in the second functional, once it is predicted to gain under 4 meV more in the first or 8 meV in the second, and that gain is counted. One that runs out of steps may have up to 50 meV left. The size correction (after Kumagai and Oba) uses a static permittivity of 11.0 to 12.0 by axis.", "The remaining notes are on the crystal's structure and ground state.", "The gap in r²SCAN is typically 20 to 30% too narrow, by our tests."], "caution": "Some of these results are doubtful; see the notes after them.", "structure": {"cell": {"a": 5.017, "c": 9.79}, "sites": [["Y", "2b", 0, 0, 0], ["Al", "2c", "1/3", "2/3", 0.25], ["Te", "2d", "2/3", "1/3", 0.25], ["O", "12i", 0.002, 0.3666, 0.1421]], "relaxed_in": "r²SCAN", "starting_structure": "a calculated one from the Alexandria database"}, "values": {"host_band_gap_eV": 5.64, "stable_charges": [0, -2, -3], "further_charges_may_be_stable": true, "transition_levels": [{"charges": "0/-2", "above_valence_band_eV": null, "below_conduction_band_eV": null}, {"charges": "-2/-3", "above_valence_band_eV": 2.93, "below_conduction_band_eV": 2.71, "kind": "hole localised at the defect"}], "formation_energy_with_fermi_level_at_valence_band_top_eV": {"0": 5.44, "-1": 7.43, "-2": 9.29, "-3": 12.22}, "formation_energy_with_fermi_level_in_mid_gap_eV": 3.65, "growth_for_these_energies": {"favours_the_defect": "most", "chemical_potentials_from_elements_at_0_K_eV": {"Al": -6.62, "Te": -1.73}, "in_equilibrium_with": ["O₂ gas at 1000 K and 1 bar", "solid Al₂O₃ from the Materials Project", "solid Y₃Al₅O₁₂ from the Materials Project"]}, "opposite_growth": {"chemical_potentials_from_elements_at_0_K_eV": {"Al": -6.96, "Te": -1.1}, "in_equilibrium_with": ["O₂ gas at 1000 K and 1 bar", "solid Y₂Te₄O₁₁ from the Materials Project"], "adds_to_formation_energy_eV": 0.96}, "unpaired_electrons": {"0": 3, "-2": 1, "-3": 0}, "capture_of_a_carrier": {"charge_before": -2, "captures": "electron", "zero_phonon_line_eV": 2.71, "relaxation_energy_eV": 1.43, "mean_phonon_energy_meV": 58, "huang_rhys_factor": 24.6, "classical_barrier_to_nonradiative_capture_eV": 0.29, "emission_peak_if_radiative_eV": 1.28, "emission_width_at_300_K_eV": 0.75}}, "ground_state": {"method": "r²SCAN", "program": "our DFT code", "energy_above_hull_meV_per_atom": 0, "magnetic_order": "none"}, "notes_on_the_results": {"notes": ["Aligned by the mean electrostatic potential, HSE06's valence-band top lies 0.85 eV below r²SCAN's, and its conduction-band bottom 0.34 eV above r²SCAN's, whose gap is 4.44 eV with the supercell's settings. These values leave out spin–orbit coupling, which hardly changes the ground state's gap. Unless it is said below, a deep level stays put while those edges move, so its depth changes by that edge's shift.", "The level (0/−2) isn't settled, since if the localised hole comes out too deep, it comes out too near the valence band. The crossing (0/−3) doesn't depend on that, and lies 2.26 eV above the valence-band top. At the level (−2/−3) the hole is localised on a single O (one with 2 Al and 1 Y neighbours). Its energy is taken from the orbital that it empties, in the distorted cell with that orbital filled, since r²SCAN would spread it out, and moves with the valence-band top from r²SCAN to HSE06.", "At a charge of −3, it has 6 O at 1.92 Å, where Te had 6 O at 1.92 Å. At a charge of 0, with three unpaired electrons and 91% of the atoms' spin on six O, it has 6 O at 1.87 Å, where Te had 6 O at 1.92 Å. At a charge of +1, with four unpaired electrons and 80% of the atoms' spin on six O, it has 6 O at 1.87 Å, where Te had 6 O at 1.92 Å. At a charge of +2, with five unpaired electrons and 77% of the atoms' spin on six O, it has 6 O at 1.85 to 1.92 Å, where Te had 6 O at 1.92 Å. At a charge of −2 the defect has the localised hole. 75% of its orbital is on one O, with 12% on another O nearby. The first O's 2 bonds to Al, of 1.82 to 1.92 Å, lengthen by between 0.06 and 0.10 Å, and its bond to Y, of 2.12 Å, lengthens by 0.24 Å.", "At a charge of −2 the defect can capture an electron from the conduction-band bottom, which frees 2.71 eV. The atoms then move, by 3.0 amu^½ Å in mass-weighted distance, and give 1.43 eV to phonons, so the emission peaks at 1.28 eV. Of that relaxation, 0.51 eV is the correction for the cell's size, mostly for the ions' polarisation beyond it. The motion and its forces are only those within the cell. By the forces that set off that motion, the phonons' mean energy is 58 meV, and so the Huang–Rhys factor is 25. That makes the band 0.68 eV wide at half its height in the cold, and 0.75 eV at 300 K. The two states' parabolas cross 0.29 eV up, which is the classical barrier to capture without light. Any error in HSE06's gap passes into these energies. Stiff modes rule the phonons' mean energy, so the Huang–Rhys factor is a lower bound. The electron is taken from its band's edge, though by this method it first traps itself in this crystal, by 1.05 eV, which would lower the zero-phonon line by as much. In our tests in GaN, this method's emission peaks were 0.15 to 0.9 eV too low.", "At a charge of +2, but for the move of the valence-band top to HSE06's, holes are bound hardly more deeply than in the perfect crystal, if at all, and may lie on the host. So that charge isn't counted. At a charge of +1, but for the move of the valence-band top to HSE06's, holes are bound hardly more deeply than in the perfect crystal, if at all, and may lie on the host. So that charge isn't counted. By this method a hole also traps itself in the perfect crystal, by 0.84 eV, so no more than the rest of its depth binds it to the defect. Whether a charge more positive than 0 is stable isn't known, since that turns on an energy that this method can't give.", "These numbers aren't settled, and are only for information. With the Fermi level at the valence-band top, the formation energy came out at 3.74 eV at a charge of +2 and 4.42 eV at +1. Counted from the valence-band top, the runs put the level (+2/+1) at 0.68 eV, the level (+1/0) at 1.03 eV and the level (0/−2) at 1.92 eV.", "O₂ is taken as no richer than at 1000 K and 1 bar, and all else is at 0 K. With the Fermi level less than 1.56 eV below the conduction-band bottom its energy is below zero, so it would form until it had pushed the Fermi level back.", "The size correction reaches 2.0 eV, so the energy at a charge of −3 is less sure. Each charge's spin was chosen at a k-point that splits degenerate levels, and in PBEsol unless another came close there, so a higher one may be the true one. Only the nearest neighbours are listed, so longer bonds may be left out. HSE06 often makes so wide a gap too narrow, by a few tenths of an eV or, in the widest, by over 2 eV, so levels may lie further from one edge or both than is given, and one just inside the true gap may be missed. The edges' error also passes into the formation energies of charged states, and of those with a shallow or localised carrier."]}, "run_times": {"this_property": ["Our DFT code, r²SCAN single point (18 atoms, 48 k-points): 6 s on 4 vCPUs (Intel Xeon 6975P-C).", "Our DFT code, HSE06 single point with band energies (18 atoms, 32 k-points, bands at 1 k-point): 27 s on 16 vCPUs (AMD EPYC).", "Our DFT code, r²SCAN single point with band energies (18 atoms, 108 k-points, bands at 4 k-points): 12 s on 4 vCPUs (Intel Xeon 6975P-C).", "Our DFT code, r²SCAN DFPT Γ-point phonons, permittivity and Born charges with their ground state (18 atoms, 48 k-points, further k-points of its own for the field's response): 51 s on 4 vCPUs (AMD EPYC 9R45).", "pydefect, finite-size charge corrections, 34 runs: 1 to 3 s each on 4 vCPUs, summing to 74 s.", "Its runs, timed or not, include those on the perfect crystal, and any on an element, but not those behind its hull of competing phases."]}}